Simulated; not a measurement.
{"formula": "Sc10Sn3Te3", "space_group": "P-62m", "property": "orbital make-up of the electronic states", "method": {"name": "r²SCAN, with Löwdin's projections of the states", "program": "our DFT code", "known_error": "In our tests on 61 crystals, our DFT code and VASP agreed within 0.05 eV on a centre and 1 point on a share nine times in ten, but another choice of orbitals often changes a share by 10 to 60% of itself, and typically moves a centre by 0.1 eV, or by 0.3 for an early metal's d and 0.7 for a metal's p."}, "notes": ["Our DFT code projects the states on free atoms' orbitals, made orthogonal by Löwdin's method, and our own script averages over energy, so counts and shares are approximate.", "A shell's centre is the mean energy of the middle 80% of its filled states, over all its element's atoms, and its marks are the means around their 10% and 90% points. Its count includes its share of the bonds, so a formally empty shell has one too.", "Energies are from the Fermi level, and states are counted down to −17 eV. A shell may have gaps between its marks, so its centre is a mean and needn't be a level. Weight in a distant band can pull a mark far out, and the centre too.", "Densities of states are of both spins, and are converged to about 5%, except beside narrow peaks and in dips. Those at the Fermi level are averaged over about 0.1 eV, so beside a steep edge they take in its tail.", "The rest of the states lies in shells that aren't named, such as most elements' outer s, or in no orbital, as between the atoms. Most metals' empty p shells aren't projected on, so their neighbours' counts and shares take in part of that weight.", "The d shell of Sc is wide enough to take in part of the neighbours' states, so its weight in the filled states and at the Fermi level can be too high.", "These states are calculated without spin–orbit coupling, which would split Sn 5p and Te 5p.", "The remaining notes are on the crystal's structure and ground state.", "r²SCAN can give a metal moments that are too large, or that the real one lacks, and can choose the wrong order."], "values": {"filled_shells": {"Sc 3d": {"electrons_per_atom": 2.0, "centre_eV": -1.66, "lower_mark_eV": -5.6, "upper_mark_eV": -0.3}, "Sn 5s": {"electrons_per_atom": 1.4, "centre_eV": -7.95, "lower_mark_eV": -8.6, "upper_mark_eV": -5.3}, "Sn 5p": {"electrons_per_atom": 3.4, "centre_eV": -2.49, "lower_mark_eV": -5.1, "upper_mark_eV": -1.5}, "Te 5s": {"electrons_per_atom": 1.7, "centre_eV": -13.05, "lower_mark_eV": -13.3, "upper_mark_eV": -11.2}, "Te 5p": {"electrons_per_atom": 4.4, "centre_eV": -4.85, "lower_mark_eV": -6.0, "upper_mark_eV": -3.0}}, "states_at_the_fermi_level_per_eV_per_atom": 0.52, "mean_states_per_eV_per_atom_in_ranges_from_the_fermi_level": {"−1.5 to 0 eV": 0.53, "−0.3 to 0 eV": 0.52, "0 to 0.3 eV": 0.66, "0 to 1.5 eV": 0.93}, "shares_at_the_fermi_level_percent": {"Sc 3d": 86, "Sn 5p": 3, "Te 5p": 2, "the rest": 10}, "states_at_the_fermi_level_per_eV_per_atom_of_its_element": {"Sc 3d": 0.71, "Sn 5s": 0.003, "Sn 5p": 0.073, "Te 5s": 0.01, "Te 5p": 0.044}}, "structure": {"cell": {"a": 8.479, "c": 5.924}, "sites": [["Sc", "3f", 0.2451, 0, 0], ["Sc", "3g", 0.7534, 0, 0.5], ["Sc", "4h", "1/3", "2/3", 0.2499], ["Sn", "3f", 0.613, 0, 0], ["Te", "3g", 0.3855, 0, 0.5]], "relaxed_in": "r²SCAN", "starting_structure": "a calculated one from the Alexandria database"}, "ground_state": {"method": "r²SCAN", "program": "our DFT code", "energy_above_hull_meV_per_atom": 36, "magnetic_order": "ferromagnetic"}, "notes_on_the_results": {"notes": ["Within 1.5 eV of the Fermi level the density of states, per eV and atom and averaged over about 0.1 eV, is highest (1.29) at +0.95 eV. Within 1.5 eV of the Fermi level it is lowest (0.12) at −1.30 eV."]}, "run_times": {"this_property": ["Our DFT code, r²SCAN single point with density of states (16 atoms, 150 k-points, 891-point k-mesh for the density of states, spin-polarised): 74 s on 16 vCPUs (AMD EPYC)."]}}